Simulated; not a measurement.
{"subject": "A step of wet etching: the Ge–Si bond of GeH₃–SiH₃, attacked in water by H₂SO₅, as an oxidant, with 3 further water molecules", "context": "The cluster is a free molecule that stands for one site of SiGe, with no lattice to hold it. The etchant is met in sulfuric acid with H₂O₂. Clusters and etchants are crossed systematically, so this needn't be a workable etch, and one step's rate isn't a film's etch rate.", "cluster_smiles": "[GeH3:1][SiH3:2]", "etchant_smiles": "[OH:3][O:4]S(O)(=O)=O", "numbered_atoms": "1 is the centre, 2 leaves it, and 3 or an atom like it attacks, and parts from 4. Protons on N, O, S and halogens are free to move, so the names are of the starting forms.", "total_charge": 0, "method": {"search": "A learned potential (OrbMol-v2), with a correction for the solvent that we fitted to DFT, searched at random for the complexes, intermediates and saddles, with protons passing directly or by way of the other molecules. It kept only paths on which the named etchant breaks the named bond, though a water may bind the centre too, and which leave the cluster's other bonds whole. So an attack by another of the molecules, on another bond or on a capping group may be faster. Most of that search ran on a quicker network that we taught to copy the potential, which then refined the lowest. A further search sought only a 1,2-shift, in which the oxidant's O binds one end of the bond, and the other end moves on to it as the oxidant splits. All structures are closed shells, so no path by way of radicals, or of the solid's own electrons and holes, was searched.", "structures_and_vibrations": "B3LYP-D4 in PySCF, in a C-PCM continuum of water with SMD's radii (but at least 2 Å for metals), then converged the lowest candidates, followed each saddle downhill to both its ends by relaxations in short steps, and gave the vibrations, by differences of its forces. Its basis is def2-SVP on H to F, and def2-TZVP on heavier atoms without the main groups' f functions, with diffuse functions on N, chalcogens and halogens. Every structure, vibration and energy here is from DFT or beyond. ", "energies": "Final energies are single points by PySCF, in the def2-TZVPD basis with density fitting, in SMD's continuum of water at 25 °C, with SMD18's radii for Br and I and at least 2 Å for each metal. Elements past Kr have def2's scalar-relativistic core potentials, and there is no other relativity, no spin–orbit coupling and no counterpoise correction. The second continuum is C-PCM, with 1.2 times the van der Waals radii (1.32 Å for H, and at least 2.4 Å for metals) and no surface tensions. The values in a vacuum are on the same structures. There most ions with two or more negative charges don't bind their last electrons, which only the basis holds in. CCSD(T) is a composite estimate of its basis limit in a vacuum, with ωB97M-V's solvation energy added: Hartree–Fock in quadruple zeta, MP2's correlation extrapolated from triple and quadruple zeta (both by PySCF), and Psi4's DLPNO-CCSD(T) less its local MP2 in triple zeta, with its normal cut-offs, but for a tight one on pairs and looser ones on triples. The bases are jun-cc-pV(n+d)Z for H, B to F and Al to Cl, cc-pwCVnZ for the d block, and aug-cc-pwCVnZ less its highest diffuse shell for the heavier p block, with core potentials from Cu on. The d block's outer cores and the heavier p block's d shells are correlated, and other cores are frozen. On 14 small reactions of ours, the local approximation was 0.014 eV (0.6% of their mean size) from canonical CCSD(T) on average, and at most 0.04 eV (3%), and bound every complex a little too weakly.", "charges_and_bond_orders": "Charges, Wiberg's bond orders (both in intrinsic atomic orbitals) and frontier levels are ωB97M-V's in SMD. Atoms are numbered by their lines in that point's own structure, and angles are in degrees.", "free_energies": "A free energy adds to each method's energy the zero-point and thermal terms of a rigid rotor and harmonic oscillator, with Grimme's free-rotor entropy for soft modes, at 1 mol/L. Each state is the lowest arrangement that was found for it, with no symmetry number or entropy of conformers, so values are for one bond. Changes of conformer and of hydrogen bonds, the moves of protons away from an intermediate's centre or within the reactants' and products' complexes, and a metal's uptake of water are all taken to be fast.", "barriers_and_rates": "The barrier is the largest rise in free energy along the path, from the separate reactants, their complex, or any intermediate that is reached before that rise's top. B3LYP-D4, with estimated thermal terms, judges which minima off the path are so reached. But where such a minimum seemed deep enough to raise the barrier, and its way in lay within about 30 kJ/mol of that top, ωB97M-V at 25 °C settles it for all methods. Every method's barrier is along the path that is lowest by ωB97M-V, which needn't be its own lowest. Rates are Eyring's, with no tunnelling or recrossing. The continuum is that of pure water at 25 °C at every temperature, which is a rough stand-in for a hot or concentrated bath, and its own entropy is counted in the energy. Bringing molecules together costs a gas's entropy here, so a barrier from the separate reactants probably grows too fast with temperature, by roughly 15 kJ/mol in 100 K, and these rates give no reliable activation energy."}, "known_errors": "These calculations missed their check against measurements, in every method. On 31 measured rates of molecules in water, ωB97M-V's barriers are 13 kJ/mol (17%) off on average, which is over a hundredfold in rate. It orders 49 of 53 clearly different pairs of molecules' rates rightly, but its differences are about as far off as the measured ones are large. Against 19 etch rates of Si, Ge and their compounds, each taken as one site's barrier, it's 27 kJ/mol (30%) off, and orders only 16 of 21 clear pairs rightly, so it doesn't predict selectivities. Its 22 activation energies are 30 kJ/mol (51%) too low on average. No molecule tested an oxidation, fluoride's attack on Si, or any bond of Si or Ge but Si–O, and nothing tested HfO₂, ZrO₂, a low-k film or any III–V compound but AlN. For bonds of Ge, ωB97M-V rightly makes SiGe slower than Si in TMAH, but with a barrier 40 kJ/mol (46%) too high. That of Ge in H₂O₂ is 57 (83%) too high, which wrongly makes it slower than Si there, though it really etches far faster. In our oxidations by peroxides, ωB97M-V is on average 14 kJ/mol (about 12% of the barrier) above CCSD(T) at 100 highest saddles whose O–O is over 1.7 Å, by up to 49, but on average level with it at 292 shorter ones. So a barrier with a long O–O is probably too high, and its choice between two mechanisms with unlike O–O lengths is unreliable. The products' complex is the lowest oxidised form that was found, which may lie further steps beyond the last saddle. In our own tests, three new searches in place of the one, with an earlier and less thorough way of following them up, moved 102 barriers by 4 kJ/mol (6%) on average, 13 of them by over 10, and by at most 26. Converging and vibrating the structures again in a triple-zeta basis on every atom moved 21 smaller cases' barriers by 1.2 kJ/mol (1.4%) on average, and by at most 4. The forces leave out the grid's response. Adding it, on a finer grid, moved 34 structures' free energies by 0.3 kJ/mol on average (0.4% of a typical barrier), and by at most 3.", "separate_reactants": {"about": "The zero of every level is the cluster alone at 1 mol/L, and the etchant together with its waters at 1 mol/L, each in the continuum. That leaves out the coming together of HSO₅⁻ and H₃O⁺ from a dilute bath, whose free energy is +20 kJ/mol by ωB97M-V at 1 mol/L, from three waters round each.", "cluster": {"centre": "Ge2", "centre's_charge": 0.23, "centre's_neighbours": [{"atoms": "Ge2–Si1", "group": "SiH₃, which leaves", "length_ang": 2.39, "bond_order": 1.01, "charge": 0.43}, {"atoms": "Ge2–H6", "group": "H", "length_ang": 1.542, "bond_order": 0.97, "charge": -0.09, "angle_from_the_leaving_atom": 111}, {"atoms": "Ge2–H7", "group": "H", "length_ang": 1.542, "bond_order": 0.97, "charge": -0.09, "angle_from_the_leaving_atom": 111}, {"atoms": "Ge2–H8", "group": "H", "length_ang": 1.542, "bond_order": 0.97, "charge": -0.09, "angle_from_the_leaving_atom": 111}], "highest_filled_eV": -10.049, "lowest_empty_eV": 1.314}, "etchant_with_its_waters": {"molecules": "HSO₅⁻ + H₃O⁺ + 2 H₂O", "highest_filled_eV": -10.793}}, "mechanism": "oxidation in one step", "lowest_path_found": [{"point": "the reactants' complex", "molecules": "HSO₅⁻ + GeSiH₆ + H₃O⁺ + 2 H₂O", "free_energy_at_25_C_kJ_per_mol": {"ωB97M-V": 28.7, "PBE0-D3(BJ)": 28.7, "r²SCAN-D4": 30.5, "LC-ωPBE-D3(BJ)": 28.4, "ωB97M-V in C-PCM": 34.4}, "energy_without_thermal_terms_by_ωB97M-V_kJ_per_mol": -19.2, "centre": "Ge1", "centre's_charge": 0.22, "centre's_neighbours": [{"atoms": "Ge1–Si2", "group": "SiH₃, which leaves", "length_ang": 2.393, "bond_order": 1.0, "charge": 0.43}, {"atoms": "Ge1–H12", "group": "H", "length_ang": 1.544, "bond_order": 0.97, "charge": -0.09, "angle_from_the_leaving_atom": 111}, {"atoms": "Ge1–H13", "group": "H", "length_ang": 1.54, "bond_order": 0.97, "charge": -0.09, "angle_from_the_leaving_atom": 112}, {"atoms": "Ge1–H14", "group": "H", "length_ang": 1.544, "bond_order": 0.97, "charge": -0.09, "angle_from_the_leaving_atom": 111}]}, {"point": "saddle 1", "what": "Between the two ends of its descents, Ge1–O3 forms, Si2–O3 forms, Ge1–Si2 breaks, O3–O4 breaks, H21 moves from O3 to O9 and H22 moves from O10 to O8.", "unstable_mode_per_cm": "551i", "that_mode_mostly_changes": ["O3–O4", "Ge1–O3", "Si2–O3"], "free_energy_at_25_C_kJ_per_mol": {"ωB97M-V": 131.5, "PBE0-D3(BJ)": 114.9, "r²SCAN-D4": 87.9, "LC-ωPBE-D3(BJ)": 145.5, "ωB97M-V in C-PCM": 151.4}, "energy_without_thermal_terms_by_ωB97M-V_kJ_per_mol": 90.1, "centre": "Ge1", "centre's_charge": 0.18, "centre's_neighbours": [{"atoms": "Ge1–Si2", "group": "SiH₃(O), which leaves", "length_ang": 2.489, "bond_order": 0.76, "charge": 0.63}, {"atoms": "Ge1–O3", "group": "O(O)(Si)", "length_ang": 2.688, "bond_order": 0.14, "charge": -0.5, "hydrogen_bonds_accepted": 1, "angle_from_the_leaving_atom": 42}, {"atoms": "Ge1–H12", "group": "H", "length_ang": 1.549, "bond_order": 0.96, "charge": -0.09, "angle_from_the_leaving_atom": 104}, {"atoms": "Ge1–H13", "group": "H", "length_ang": 1.55, "bond_order": 0.96, "charge": -0.1, "angle_from_the_leaving_atom": 105}, {"atoms": "Ge1–H14", "group": "H", "length_ang": 1.543, "bond_order": 0.95, "charge": -0.1, "angle_from_the_leaving_atom": 126}], "other_changing_bonds": [{"atoms": "Si2–O3", "length_ang": 1.88, "bond_order": 0.38}, {"atoms": "O3–O4", "length_ang": 1.631, "bond_order": 0.76}, {"atoms": "O3–H21", "length_ang": 1.351, "bond_order": 0.29}, {"atoms": "O8–H22", "length_ang": 1.443, "bond_order": 0.23}, {"atoms": "O9–H21", "length_ang": 1.107, "bond_order": 0.53}, {"atoms": "O10–H22", "length_ang": 1.053, "bond_order": 0.59}], "other_imaginary_modes_counted_as_real_per_cm": ["20i"]}, {"point": "the products' complex", "molecules": "GeH₃SO₄⁻ + SiH₄O + H₃O⁺ + 2 H₂O", "free_energy_at_25_C_kJ_per_mol": {"ωB97M-V": -426.9, "PBE0-D3(BJ)": -410.6, "r²SCAN-D4": -411.2, "LC-ωPBE-D3(BJ)": -425.4, "ωB97M-V in C-PCM": -427.0}, "energy_without_thermal_terms_by_ωB97M-V_kJ_per_mol": -475.8, "centre": "Ge1", "centre's_charge": 0.82, "centre's_neighbours": [{"atoms": "Ge1–Si2", "group": "SiH₃(O), which leaves", "length_ang": 7.022, "bond_order": 0, "charge": 1.03}, {"atoms": "Ge1–O4", "group": "O(S)", "length_ang": 1.88, "bond_order": 0.61, "charge": -0.91, "hydrogen_bonds_accepted": 0}, {"atoms": "Ge1–H12", "group": "H", "length_ang": 1.527, "bond_order": 0.96, "charge": -0.08}, {"atoms": "Ge1–H13", "group": "H", "length_ang": 1.529, "bond_order": 0.95, "charge": -0.09}, {"atoms": "Ge1–H14", "group": "H", "length_ang": 1.53, "bond_order": 0.95, "charge": -0.09}]}], "barrier": {"at_25_C_kJ_per_mol": {"ωB97M-V": 131.5, "PBE0-D3(BJ)": 114.9, "r²SCAN-D4": 87.9, "LC-ωPBE-D3(BJ)": 145.5, "ωB97M-V in C-PCM": 151.4}, "range_over_the_methods_kJ_per_mol": 63.5, "that_range_as_percent_of_ωB97M-V's_barrier": 48, "by_ωB97M-V_it_runs": "from the separate reactants to saddle 1", "its_parts_by_ωB97M-V_kJ_per_mol": {"energy_in_a_vacuum": 191.0, "the_continuum": -101.0, "zero_point_energy": -5.8, "thermal_enthalpy": 1.0, "minus_T_times_entropy": 46.3}, "the_same_rise_by_the_structures'_B3LYP-D4_kJ_per_mol": 117.8}, "rates": [{"celsius": 25, "barrier_by_ωB97M-V_kJ_per_mol": 131.5, "log10_of_the_rate_per_second_with_1_mol_per_L_of_etchant_with_its_parts_together": {"ωB97M-V": -10.2, "PBE0-D3(BJ)": -7.3, "r²SCAN-D4": -2.6, "LC-ωPBE-D3(BJ)": -12.7, "ωB97M-V in C-PCM": -13.7}}, {"celsius": 80, "barrier_by_ωB97M-V_kJ_per_mol": 140.8, "log10_of_the_rate_per_second_with_1_mol_per_L_of_etchant_with_its_parts_together": {"ωB97M-V": -8.0, "PBE0-D3(BJ)": -5.5, "r²SCAN-D4": -1.5, "LC-ωPBE-D3(BJ)": -10.0, "ωB97M-V in C-PCM": -10.9}}, {"celsius": 130, "barrier_by_ωB97M-V_kJ_per_mol": 149.3, "log10_of_the_rate_per_second_with_1_mol_per_L_of_etchant_with_its_parts_together": {"ωB97M-V": -6.4, "PBE0-D3(BJ)": -4.3, "r²SCAN-D4": -0.8, "LC-ωPBE-D3(BJ)": -8.2, "ωB97M-V in C-PCM": -9.0}}], "rival_saddles": [{"between_the_same_states_as": "saddle 1", "point": "saddle 2", "what": "Between the two ends of its descents, Ge1–O3 forms, Si2–O3 forms, Ge1–Si2 breaks, O3–O4 breaks and H18 moves from O3 to O4.", "unstable_mode_per_cm": "574i", "that_mode_mostly_changes": ["O3–O4", "Si2–O3", "Ge1–O3"], "free_energy_at_25_C_kJ_per_mol": {"ωB97M-V": 140.0, "PBE0-D3(BJ)": 114.5, "r²SCAN-D4": 83.5, "LC-ωPBE-D3(BJ)": 159.6, "ωB97M-V in C-PCM": 148.6}, "energy_without_thermal_terms_by_ωB97M-V_kJ_per_mol": 94.9, "centre": "Ge1", "centre's_charge": 0.28, "centre's_neighbours": [{"atoms": "Ge1–Si2", "group": "SiH₃(O), which leaves", "length_ang": 2.515, "bond_order": 0.75, "charge": 0.56}, {"atoms": "Ge1–O3", "group": "OH(O)(Si)", "length_ang": 2.677, "bond_order": 0.15, "charge": -0.41, "hydrogen_bonds_accepted": 0, "angle_from_the_leaving_atom": 48}, {"atoms": "Ge1–H12", "group": "H", "length_ang": 1.543, "bond_order": 0.95, "charge": -0.07, "angle_from_the_leaving_atom": 100}, {"atoms": "Ge1–H13", "group": "H", "length_ang": 1.539, "bond_order": 0.96, "charge": -0.07, "angle_from_the_leaving_atom": 101}, {"atoms": "Ge1–H14", "group": "H", "length_ang": 1.535, "bond_order": 0.96, "charge": -0.08, "angle_from_the_leaving_atom": 124}], "other_changing_bonds": [{"atoms": "Si2–O3", "length_ang": 2.122, "bond_order": 0.27}, {"atoms": "O3–O4", "length_ang": 1.715, "bond_order": 0.68}]}], "net_reaction": {"about": "That bond's reaction with the neutral reagent, between separate molecules in the continuum with no explicit water, each at 1 mol/L but for water, which is pure. The path's own products may differ from these, as by taking up water. Against eight measured equilibria, ωB97M-V's net reactions are 28 kJ/mol (109%) too favourable for the four in which HF replaces a borate's OH, and 6 (47%) off on average for the rest.", "smiles": "O=S(=O)(O)OO + [SiH3][GeH3] >> O=S(=O)(O)O + [SiH3][O][GeH3]", "free_energy_at_25_C_kJ_per_mol": {"ωB97M-V": -449.5, "PBE0-D3(BJ)": -427.8, "r²SCAN-D4": -431.1, "LC-ωPBE-D3(BJ)": -446.1, "CCSD(T)": -453.9, "ωB97M-V in C-PCM": -445.6}, "energy_without_thermal_terms_by_ωB97M-V_kJ_per_mol": -452.8}, "starts_in_the_search": 19141, "doubts": ["Some of these results are doubtful; see the notes after them."], "series": ["Ge–SiH₃, with H or SiH₃ on the centre, in which what changes is the number of SiH₃ groups on the centre", "Ge–SiH₃, with H or OH on the centre, in which what changes is the number of OH groups on the centre", "Ge–SiH₃, with H or F on the centre, in which what changes is the number of F groups on the centre", "MH₃–M′H₃, in which what changes is the elements M and M′", "GeH₃–SiH₃ with each etchant"], "structures_ang": {"the separate cluster": ["Si -0.064 -1.006 -0.659", "Ge 0.063 0.990 0.649", "H -1.444 -1.201 -1.174", "H 0.865 -0.924 -1.816", "H 0.305 -2.189 0.162", "H -0.323 2.220 -0.197", "H 1.495 1.201 1.182", "H -0.896 0.911 1.854"], "the reactants' complex": ["Ge -2.556 0.003 0.772", "Si -1.585 1.136 2.642", "O 1.163 1.924 -0.034", "O 0.830 0.672 0.591", "S 2.199 -0.189 0.963", "O 2.916 -0.346 -0.305", "O 2.929 0.573 1.948", "O 1.561 -1.403 1.440", "O 0.162 1.180 -2.476", "O 0.047 -2.661 -0.679", "O 1.328 -1.130 -2.258", "H -2.317 -1.519 0.871", "H -1.977 0.491 -0.569", "H -4.083 0.230 0.733", "H -2.636 1.360 3.672", "H -1.049 2.462 2.244", "H -0.505 0.332 3.263", "H 0.851 1.754 -0.963", "H 2.047 -0.866 -1.605", "H 0.366 1.688 -3.279", "H -0.809 1.162 -2.415", "H -0.889 -2.424 -0.568", "H 0.476 -2.379 0.157", "H 0.720 -1.775 -1.718", "H 0.809 -0.272 -2.426"], "saddle 1": ["Ge 2.131 -0.332 1.259", "Si 0.702 -2.370 1.232", "O -0.216 -1.097 0.196", "O -1.594 -1.612 -0.509", "S -1.512 -1.314 -2.076", "O -0.316 -1.940 -2.604", "O -2.771 -1.864 -2.547", "O -1.473 0.162 -2.217", "O -1.315 0.779 1.339", "O 0.485 1.651 -1.826", "O -0.352 2.979 0.241", "H 3.425 -0.787 0.538", "H 2.491 -0.116 2.751", "H 1.751 1.048 0.681", "H -0.441 -2.565 2.167", "H 1.800 -3.006 2.097", "H 0.732 -3.334 0.099", "H 0.347 3.393 0.777", "H -2.269 0.715 1.155", "H -0.989 1.647 0.946", "H -0.801 -0.061 0.836", "H -0.297 0.969 -1.999", "H 1.271 1.145 -1.545", "H 0.204 2.223 -1.031", "H -0.991 3.685 0.042"], "the products' complex": ["Ge 3.032 -1.810 2.489", "Si 0.466 2.255 -2.630", "O -0.498 2.039 -1.287", "O 2.081 -0.212 2.212", "S 0.809 -0.100 1.310", "O 1.049 -0.942 0.132", "O -0.327 -0.567 2.107", "O 0.715 1.326 0.983", "O -2.857 0.262 1.416", "O -2.435 0.305 -1.100", "O -1.045 -1.809 -1.414", "H 3.868 -1.420 3.705", "H 3.830 -2.022 1.202", "H 1.966 -2.876 2.754", "H 1.361 3.421 -2.435", "H -0.460 2.494 -3.758", "H 1.285 1.045 -2.884", "H -0.042 1.823 -0.429", "H -3.502 -0.411 1.686", "H -1.984 -0.057 1.749", "H -1.745 1.036 -1.220", "H -1.920 -0.574 -1.282", "H -2.669 0.291 -0.093", "H -0.732 -1.933 -2.324", "H -0.245 -1.564 -0.889"], "saddle 2": ["Ge 1.074 2.114 -0.405", "Si 0.634 0.526 -2.305", "O 1.521 -0.512 -0.680", "O 1.912 -2.169 -0.471", "S 0.966 -2.727 0.685", "O 1.372 -4.121 0.728", "O -0.419 -2.537 0.233", "O 1.261 -1.976 1.902", "O -1.961 -0.609 1.099", "O -0.188 0.236 2.714", "O -2.823 0.980 -0.725", "H 1.651 3.313 -1.185", "H -0.356 2.410 0.081", "H 1.976 1.794 0.796", "H -0.452 -0.465 -2.174", "H 1.755 0.100 -3.171", "H 0.008 1.676 -3.052", "H 2.447 -0.220 -0.538", "H -3.746 1.229 -0.554", "H -2.272 0.039 0.369", "H -1.406 -1.348 0.691", "H 0.255 1.063 2.464", "H -1.320 -0.134 1.754", "H -2.334 1.819 -0.739", "H 0.446 -0.482 2.482"]}, "notes_on_the_results": {"doubts": ["By r²SCAN-D4, saddle 2 is lower than saddle 1, so its own lowest path would cross that one."]}, "run_times": ["search by a learned potential (OrbMol-v2) plus a model of solvation, 4 runs (25 atoms): 389 to 800 s each on 32 vCPUs (AMD EPYC).", "convergence of saddles, with the descents to their ends, by B3LYP-D4 in C-PCM water, in PySCF, 3 runs (25 atoms): 866 to 1,033 s each on 8 vCPUs (AMD EPYC, Intel Xeon).", "relaxation of the lowest candidates by B3LYP-D4 in C-PCM water, in PySCF, 4 runs (17 to 25 atoms): 199 to 1,300 s each on 8 vCPUs (AMD EPYC).", "vibrations by B3LYP-D4 in C-PCM water, in PySCF, 6 runs (17 to 25 atoms): 233 to 1,116 s each on 16 vCPUs (AMD EPYC, Intel Xeon).", "def2-TZVPD single points in PySCF, in four functionals in SMD water, and in ωB97M-V also in C-PCM and a vacuum, 11 runs (7 to 25 atoms): 50 to 1,692 s each on 4 vCPUs (AMD EPYC, Intel Xeon).", "search by a learned potential (OrbMol-v2) plus a model of solvation, 4 runs (7 to 9 atoms): 20 to 193 s each on 4 vCPUs (AMD EPYC).", "relaxation of the lowest candidates by B3LYP-D4 in C-PCM water, in PySCF, 4 runs (7 to 9 atoms): 14 to 95 s each on 4 vCPUs (AMD EPYC).", "vibrations by B3LYP-D4 in C-PCM water, in PySCF, 4 runs (7 to 9 atoms): 54 to 151 s each on 4 vCPUs (AMD EPYC).", "search by a learned potential (OrbMol-v2) plus a model of solvation, 3 runs (17 atoms): 197 to 750 s each on 16 vCPUs (AMD EPYC, Intel Xeon)."]}